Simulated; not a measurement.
{"formula": "YPd2Zn9", "space_group": "I4_1/amd", "property": "plasma frequency and Fermi velocity", "method": {"name": "r²SCAN", "program": "The DFT code and BoltzTraP2 26.3.1", "known_error": "In our tests on 28 metals, its plasma frequencies missed the measured ones by 13% in the median and were mostly too high, most of all in the magnets Fe and FeSn, at 1.7 and 2.6 times the measured."}, "notes": ["BoltzTraP2 interpolated the bands from 1060 irreducible k-points. The sums over the Fermi surface are at 300 K, without spin–orbit coupling. The plasma frequency is Drude's, unscreened. All electrons are taken to have one mean free path λ, which isn't calculated. Correlations that make electrons heavier are left out."], "values": {"plasma_frequency_eV": 3.55, "rms_fermi_velocity_1e5_m_per_s": 4.14, "resistivity_times_mean_free_path_1e-16_ohm_m2": 17.8, "lowest_plasma_frequency_eV": 3.31, "highest_plasma_frequency_eV": 3.67, "resistivity_times_mean_free_path_along_best_axis_1e-16_ohm_m2": 17.2, "resistivity_times_mean_free_path_along_worst_axis_1e-16_ohm_m2": 19.1}, "structure": {"origin_choice": 2, "cell": {"a": 10.42, "c": 6.845}, "sites": [["Y", "4a", 0, 0.75, 0.125], ["Pd", "8d", 0, 0, 0.5], ["Zn", "4b", 0, 0.25, 0.375], ["Zn", "32i", 0.1209, 0.0429, 0.1757]], "relaxed_in": "r²SCAN", "starting_structure": "a calculated one from the Alexandria database"}, "ground_state": {"method": "r²SCAN", "program": "dft", "energy_above_hull_meV_per_atom": 18, "magnetic_order": "none"}, "notes_on_the_results": {"notes": ["The plasma frequency is 3.67 eV in the ab plane and 3.31 along c, with a root mean square of 3.55. On their own k-mesh, these sums have 0.44 states per eV and atom at the Fermi level.", "The resistivity times λ is 17.2 × 10⁻¹⁶ Ω m² in the ab plane and 19.1 along c, with a harmonic mean of 17.8."]}, "run_times": {"this_property": ["r²SCAN single point with band energies, 9 runs (24 atoms, 160 k-points): from 20 s (bands at 36 k-points) to 4.2 min (bands at 1,060 k-points) on 16 vCPUs (Intel Xeon), summing to 15 min.", "BoltzTraP2, band interpolation and Boltzmann transport, 5 runs (24 atoms, 10 bands): from 5 s (36 irreducible k-points) to 12 s (1,060 irreducible k-points) on 4 vCPUs (AMD EPYC), summing to 33 s.", "Together these used 4.0 vCPU-hours."]}}